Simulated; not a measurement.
{"formula": "SrAgAuIn", "space_group": "R3m", "property": "optical response and colour of a metal", "method": {"name": "r²SCAN", "program": "dft", "known_error": "In our tests on 21 metals, its reflectance near 633 nm missed the measured one by 4 percentage points in the median, but by 19 to 28 in copper, TiN and AuAl₂, and in an earlier test by 38 in VN."}, "notes": ["The spectrum is that of independent particles, without local fields or spin–orbit coupling. The free electrons' damping isn't calculated, but taken as 0.1 eV. The transitions between bands are smeared by 0.1 eV, and their lifetimes, which would smooth peaks and dips, are left out.", "A reflectance is a flat surface's at normal incidence, and the colour is that of its mirror reflection in daylight. They and ε are means over polarisations. The film is free-standing and has that mean ε, and the sunlight is AM1.5G. The sphere is far smaller than the wavelength, and a value for a range is a mean over photon energy. The dip is the lowest clear local minimum from 390 to 750 nm, and its place is only rough.", "r²SCAN puts the filled d bands of Ag and Au too high, so any transitions from them begin too low, in a true metal by some tenths of an eV.", "The lowest plasmon is taken as the first energy at which ε₁ rises through zero with an ε₂ under 2, or under 5 if that zero is sharp. The strongest peak of energy loss can lie far higher. Over 8 eV ε₁ often grazes zero, so the plasmon can be many eV wide, and another zero could have counted. Its energy hasn't been tested against measurement."], "structure": {"cell": {"a": 4.78, "c": 15.636}, "sites": [["Sr", "3a", 0, 0, 0], ["Ag", "3a", 0, 0, 0.2046], ["Au", "3a", 0, 0, 0.794], ["In", "3a", 0, 0, 0.4936]], "relaxed_in": "r²SCAN", "starting_structure": "a calculated one from the Alexandria database"}, "values": {"unscreened_plasma_energy_of_free_electrons_eV": 5.83, "least_unscreened_plasma_energy_over_polarisations_eV": 4.1, "polarisation_of_plasmon_and_onset": "across c", "lowest_plasmon_eV": 8.5, "interband_onset_eV": null, "reflectance_percent": {"450 nm": 42, "550 nm": 65, "633 nm": 71, "650 nm": 72}, "permittivity_at_633_nm": {"ε1": -10, "ε2": 5.7}, "dip_in_reflectance": {"wavelength_nm": 400, "reflectance_percent": 36}, "interband_ε2": {"0.5 eV": 62, "0.75 eV": 35, "1 eV": 22, "1.25 eV": 14, "1.5 eV": 10, "2 eV": 4.9, "3 eV": 5.3, "5 eV": 4.0}, "plasmonic_quality_−ε1/ε2_at_633_nm": 1.8, "colour_CIELAB": {"L*": 84, "a*": 0, "b*": 22, "C*": 22}, "sunlight_absorbed_by_an_opaque_piece_percent": 32, "daylight_through_a_10_nm_film_percent": 57, "width_of_hyperbolic_range_eV": 0.0, "absorption_of_a_small_sphere_in_water_um2_per_um3": {"400 to 700 nm": 36, "700 to 1350 nm": 5.4}, "mean_interband_ε2_from_800_to_2500_nm": 25}, "ground_state": {"method": "r²SCAN", "program": "dft", "energy_above_hull_meV_per_atom": 79, "magnetic_order": "none"}, "notes_on_the_results": {"notes": ["The free electrons' plasma energy is 5.83 eV (6.5 across c and 4.1 along c). The plasmon is given for light polarised across c, where the crystal conducts best. With the transitions between bands, the lowest plasmon lies at 8.50 eV, where that polarisation's ε₁ rises through zero and ε₂, with the free electrons' part, is 1.3.", "Up to 8 eV, the mean ε₂ of the transitions between bands has local peaks of 74 at 0.4 eV and 6.7 at 3.6 eV. For light polarised across c, the ε₂ of the transitions between bands is already over 1 at 0.3 eV, the lowest energy that is looked at, so no onset is given. A clear window, in which it stays under 1 just above the plasmon, is looked for only where the plasmon lies under 5 eV.", "At 633 nm, by axis, ε is −14 + 5.1i across c and −2.1 + 6.7i along c. Depending on the polarisation, it reflects 84% across c and 44% along c, a contrast of 40 points.", "Between 0.5 and 5 eV, a small sphere of it in water absorbs with its most prominent peak at 2.47 eV, where its cross-section for each volume is 59 μm² per μm³ and ε is −4.0 + 3.6i for the polarisation that absorbs most. By 5 eV that cross-section has risen further, to 78. The sphere's plasmon needs ε₁ near −3.5 and a small ε₂.", "From 2.43 eV to 6.24 eV, ε₁ is negative for one polarisation and positive for another, and that is the widest of several such stretches. But to count as hyperbolic it has to be larger in size than ε₂ in both, and no such range is 0.05 eV wide. Within that stretch it comes nearest at 4.32 eV, where ε is −2.0 + 4.5i across c and 1.6 + 4.6i along c."]}, "run_times": {"this_property": ["r²SCAN single point with independent-particle optics (4 atoms, 675 k-points, 67 bands, k·p interpolation between the k-points): 49 s on 4 vCPUs (AMD EPYC)."]}}